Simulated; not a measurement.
{"formula": "NiB", "space_group": "Cmcm", "property": "the formation energy and the cohesive energy", "method": {"name": "the RPA on formation and cohesion, starting from the crystal as relaxed in r²SCAN", "program": "VASP 6.6.1", "as_run": ["VASP calculated the energy by the RPA, with exact exchange, on r²SCAN's orbitals, for the structure that r²SCAN relaxed, and moved no atom."], "by_quantity": ["formation energy, cohesive energy: RPA"], "in_general": "Exact exchange plus correlation in the random-phase approximation (RPA), on r²SCAN's orbitals, for the relaxed crystal, its elements and most free atoms, without vibrations. It takes metals and magnets. In our tests it missed 41 measured formation enthalpies by 0.05 eV per atom on average, and r²SCAN by 0.07. Twelve light insulators' cohesive energies were 0.1 to 0.4 eV per atom below the measurements in Goldzak et al. (2022). VASP gives the exchange and correlation energies. In a second check, our DFT code repeats them for the crystal and most elements, but no free atom. Our own scripts combine and extrapolate runs with several cutoffs, k-meshes, boxes and frozen cores.", "caveats": ["The error is judged from the changes with the k-mesh and from tests against a second program. The cohesive energy's error also has an allowance for the free atoms, which is largest, and partly a guess, for an open d shell. Both errors leave out the RPA's own error.", "The RPA's orbitals, r²SCAN's and not PBEsol's, were chosen here partly because they matched measured energies and volumes slightly better, in tests that may have included this crystal."]}, "notes": ["VASP calculated the energy by the RPA, with exact exchange, on r²SCAN's orbitals, for the structure that r²SCAN relaxed, and moved no atom.", "The error is judged from the changes with the k-mesh and from tests against a second program. The cohesive energy's error also has an allowance for the free atoms, which is largest, and partly a guess, for an open d shell. Both errors leave out the RPA's own error. Between two forms of one formula the elements cancel, which usually leaves an error of 0.01 to 0.025 eV per atom. The calculations went as far as 125 k-points for NiB."], "values": {"formation_energy_by_the_RPA_in_eV_per_atom": -0.16, "cohesive_energy_by_the_RPA_in_eV_per_atom": 5.08}, "structure": {"cell": {"a": 2.917, "b": 7.308, "c": 2.964}, "sites": [["Ni", "4c", 0, 0.1467, 0.25], ["B", "4c", 0, 0.432, 0.25]], "relaxed_in": "r²SCAN", "starting_structure": "a measured one from the Crystallography Open Database"}, "notes_on_the_results": {"notes": ["Formation energy by the RPA: −0.16 ± 0.04 eV per atom, from ferromagnetic fcc Ni (space group Fm-3m) and α-rhombohedral B (space group R-3m), whose energies were found beforehand. r²SCAN makes the moments of metallic Ni too large, so the magnetic part of its energy is the RPA's on PBEsol's orbitals, which in VASP changes the metal's energy by only 0.001 eV for each Ni atom. Solid Ni and B are as r²SCAN+rVV10 relaxed them.", "r²SCAN itself gives a formation energy of −0.245 eV per atom.", "Cohesive energy by the RPA: 5.08 ± 0.31 eV per atom, from free atoms, without zero-point motion. For comparison, it gives 4.3 ± 0.6 for ferromagnetic fcc Ni and 5.59 for α-rhombohedral B, in eV per atom.", "r²SCAN itself gives a cohesive energy of 5.67 eV per atom. On the same structure as the RPA, exact exchange alone gives 0.1 eV per atom."], "on_the_method": {"uncertainty_of_the_calculation": {"formation energy": "0.04 eV per atom", "cohesive energy": "0.31 eV per atom"}}}, "run_times": {"this_calculation": ["Choice of k-meshes: 1 s on 4 vCPUs (AMD EPYC).", "VASP, r²SCAN ground state (4 atoms, 24×24×24 k-mesh): 5.9 min on 16 vCPUs (Intel Xeon).", "VASP, RPA@r²SCAN total energy with its ground state (4 atoms, 3×3×3 k-mesh, 460 eV cutoff, all bands, 307 eV response cutoff): 2.4 min on 16 vCPUs (Intel Xeon).", "VASP, RPA@r²SCAN total energy at reduced cutoffs with its ground state, 3 runs (4 atoms, 380 eV cutoff, bands to 220 eV, 150 eV response cutoff): from 42 s (3×3×3 k-mesh) to 3.0 min (5×5×5 k-mesh) on 16 vCPUs (Intel Xeon), summing to 5.4 min.", "Together these used 3.7 vCPU-hours."]}}